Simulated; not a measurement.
{"formula": "Ba2HfTiS6", "space_group": "R-3m", "property": "vacancy", "of": {"defect": "Ti vacancy", "charge": 0}, "method": {"name": "r²SCAN supercell, relaxed in a fixed cell", "program": "dft", "known_error": "In 25 pure metals the vacancy's energy was 0.3 eV from the measured one on average and up to 1.1 eV off, and five vacancies other than O's in compounds with a gap were 0.2 to 1.1 eV too low; no alloy or metallic compound was checked, and of magnetic compounds only two oxides, whose O vacancies were 0.3 and 0.9 eV too high."}, "notes": ["Only the neutral defect was calculated, though in a crystal with a gap a charged one may cost less.", "An element's sites are numbered in the order in which the structure lists them.", "The values leave out spin–orbit coupling."], "caution": "The crystal's structure or ground state is in some doubt; see the notes after the results.", "values": {"formation_energy_with_its_atom_put_in_its_element_eV": null, "element_as": null, "change_of_net_moment_muB": null}, "structure": {"cell": {"a": 6.917, "c": 34.956}, "sites": [["Ba", "6c", 0, 0, 0.1266], ["Ba", "6c", 0, 0, 0.2915], ["Hf", "6c", 0, 0, 0.4128], ["Ti", "3a", 0, 0, 0], ["Ti", "3b", 0, 0, 0.5], ["S", "18h", 0.1625, 0.8375, 0.0399], ["S", "18h", 0.1643, 0.8357, 0.4585]], "relaxed_in": "r²SCAN", "starting_structure": "a calculated one from the Alexandria database"}, "ground_state": {"method": "r²SCAN", "program": "dft", "energy_above_hull_meV_per_atom": 36, "magnetic_order": "none"}, "notes_on_the_results": {"notes": ["Its energy isn't settled. Of the 39 atoms over 5.5 Å away, it moves 5 by more than the 0.5 Å that is allowed. The largest such move is S's 0.74 Å, so the supercell may be too small for it, or the crystal unstable. The crystal itself has a lower form, into which the defect lets it relax. With the atom put back, the supercell of 60 atoms relaxes to 13 meV per atom under the crystal, or 0.80 eV in all. There S has moved furthest, by 0.63 Å, and to within 0.1 Å the space group is P1. In a supercell of 60 atoms that repeats every 12.0 Å, the calculation gave 6.37 eV for the vacancy on Ti1, against ω-Ti (space group P6/mmm, lower in r²SCAN than its usual form). The vacancy is set against the supercell relaxed without it, which lies 0.80 eV under the undistorted crystal. A lone vacancy's energy in this crystal may be very different, so nothing here counts as a value. A learned potential (PET-OMat) finds the crystal itself ready to distort, as DFT does, so DFT started from the undistorted crystal. There was no general search for other minima, and one may be lower. Ten further starting structures for DFT had a new bond or two between the vacancy's anions, or one anion moved into the empty site. One of the second kind gave the lowest form. Its lead over the other forms may include the crystal's own gain.", "The remaining notes are on the crystal's structure and ground state.", "In r²SCAN, a gap as narrow as this crystal's is often half the real one, or less."]}, "run_times": {"this_property": ["The learned potential PET-OMat, relaxations of a supercell with a vacancy (59 atoms, 2 defect positions): 71 s on 16 vCPUs (AMD EPYC).", "r²SCAN relaxation in a fixed cell, 15 runs (8 k-points): from 40 s (59 atoms, 9 steps) to 1.7 min (59 atoms, spin-polarised, 8 steps) on 16 vCPUs (AMD EPYC), summing to 18 min.", "r²SCAN single point, 27 runs: from 26 s (59 atoms, 8 k-points, spin-polarised) to 71 s (60 atoms, 30 k-points) on 16 vCPUs (AMD EPYC), summing to 19 min.", "r²SCAN single point (20 atoms, 24 k-points): 15 s on 4 vCPUs (AMD EPYC).", "Together these used 10 vCPU-hours.", "Its runs, timed or not, include those on the perfect crystal, but not any shared ones behind its element's energy."]}}